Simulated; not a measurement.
{"formula": "ZnCr2F12", "space_group": "P-1", "property": "band gap", "method": {"name": "HSE06, without phonons or spin–orbit coupling", "program": "dft", "known_error": "In our tests on 44 magnetic insulators of 3d metals, HSE06 missed the measured gap, mostly an edge of absorption, by 0.7 eV on average, and was usually too wide."}, "notes": ["The least direct gap is taken within one spin.", "HSE06's band edges were sought on its k-mesh, at points where the ground state's bands lie at or near their edges, and where its own levels pointed to a narrower gap. So a place that symmetry doesn't fix is usually taken from those bands, and is only rough.", "Excitations within a partly filled d shell can absorb light far below this gap.", "Coordinates of k are in the reciprocal axes of the conventional cell.", "The remaining notes are on the crystal's structure and ground state.", "r²SCAN+U+rVV10 can choose the wrong magnetic order, or give one to a crystal that really has none."], "caution": "The crystal's structure or ground state is in some doubt; see the notes after the results.", "values": {"band_gap_eV": 2.75, "gap_type": "indirect", "valence_top_at": "near k = (0.38, 0.28, −0.4)", "conduction_bottom_at": "Γ", "least_direct_gap_eV": 2.8, "least_direct_gap_at": "Γ", "sizes_of_the_largest_moments_within_atomic_spheres_μB": {"Cr": 0.83}}, "structure": {"cell": {"a": 4.799, "b": 5.157, "c": 8.349, "alpha": 105.43, "beta": 90.03, "gamma": 116.75}, "sites": [["Zn", "1a", 0, 0, 0], ["Cr", "2i", 0.2628, 0.4891, 0.7353], ["F", "2i", -0.0009, 0.2662, 0.8629], ["F", "2i", 0.0079, 0.7306, 0.4424], ["F", "2i", 0.0645, 0.7238, 0.7968], ["F", "2i", 0.4311, 0.2562, 0.7114], ["F", "2i", 0.4618, 0.2611, 0.0669], ["F", "2i", 0.5042, 0.7361, 0.6349]], "relaxed_in": "r²SCAN+U+rVV10 (U = 1 eV on Cr)", "starting_structure": "a calculated one from the Materials Project"}, "ground_state": {"method": "r²SCAN+U+rVV10", "program": "dft", "energy_above_hull_meV_per_atom": 0, "band_gap_eV": 0.82, "magnetic_order": "ferromagnetic", "kind_of_order_is_decided_in_this_method": false}, "notes_on_the_results": {"notes": ["Both edges belong to the majority spin.", "The remaining notes are on the crystal's structure and ground state.", "The magnetic order is undecided, since the lowest states are too close to rank with confidence."]}, "run_times": {"this_property": ["HSE06 single point with band energies (15 atoms, 60 k-points, bands at 9 k-points, spin-polarised): 68 s on 16 vCPUs (AMD EPYC)."]}}